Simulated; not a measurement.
{"material": "amorphous SiO₂/largely crystalline HfO₂ with an oxide layer of 75% Yb and 25% Mg", "family": "dipole layers between amorphous silica and largely crystalline hafnia", "design": {"dopant": "Mg", "codopant": "Yb", "share": 75}, "added_cations_1e14_per_cm2": {"Mg": 1.81, "Yb": 5.44}, "method": "Learned potentials made this structure. NEP89 quenched the two films, and PET-MAD relaxed them, and then, with every mass set to 25 u, melted the middle of the stack at 5000 K, held it at 3200 K for 4.5 ps, cooled it to 1400 K in 9 ps and then to 100 K, and relaxed it. r²SCAN in VASP at 420 eV (PAW, Γ point, dipole correction) then relaxed it for up to 12 steps, towards 0.12 eV/Å. Atoms tagged 0 stayed where the potentials put them, and those tagged 2 moved as one body. A threshold shift is the vacuum step of a blank, which is the same stack with a layer of HfO₂, less this stack's. The learned potential is poor for open 4f shells, so it melted Lu in place of Yb, and only the DFT relaxation tells the two apart. There Yb is trivalent, with its 4f electrons held in the core, so their levels are left out of the gap. Our DFT code has no PAW file of Eu, Gd or Yb with 4f in the core, so VASP calculated these cells. The undoped ones are our DFT code's.", "check_against_measurements": "This method missed its check: for six elements, differences between mean shifts were 0.32 V off, where 0.25 was allowed and predicting no change gives 0.44. That supports a large change's direction, and not its size. The other quantities are unchecked. No measured shift was compared for Yb.", "limits": "There is no silicon channel, gate metal or fixed charge, and the layer was put at the interface by hand. The potentials have no explicit long-range electrostatics. PET-MAD's energies favour large dipoles more than r²SCAN's do, so it probably exaggerates differences between layers. The slab's free faces can set its gap. The melt's height is fixed by an assumed volume for each oxide, which the added thickness mostly repeats.", "note": "This is one small glass. Its step scatters from glass to glass by 0.6 to 1.2 V, depending on the layer, so only the mean of many is a prediction. A state's shares are of its weight inside VASP's PAW spheres, and another division would give other shares.", "zero_of_the_shifts": "The blank only adds HfO₂ to HfO₂, which should shift nothing, yet its vacuum step lies 0.26 ± 0.05 V from that of the stack with no layer, for an unknown cause. So the zero of these shifts is unsure by about that much, and those from the blank were mostly more negative than the measured ones.", "threshold_shift_of_all_cells_V": {"mean": -0.277, "standard_error": 0.067, "cells": 126, "mean_from_the_stack_with_no_layer": -0.003}, "r2SCAN": {"vacuum_step_hafnia_less_silica_eV": -2.172, "slab_gap_eV": 3.222, "highest_filled_state_shares": {"O": 0.93, "Si": 0.02, "Hf": 0.0, "Yb": 0.05, "Mg": 0.0}, "lowest_empty_state_shares": {"O": 0.14, "Si": 0.0, "Hf": 0.86, "Yb": 0.0, "Mg": 0.0}, "threshold_shift_V": -0.214, "largest_force_left_eV_per_angstrom": 0.062, "dopants": {"Mg": {"effective_coordination_number": 3.9, "oxygen_bond_angstrom": 2.002, "share_of_its_oxygens_on_Si": 0.5, "share_of_its_oxygens_on_Hf": 0.38}, "Yb": {"effective_coordination_number": 4.88, "oxygen_bond_angstrom": 2.186, "share_of_its_oxygens_on_Si": 0.63, "share_of_its_oxygens_on_Hf": 0.41}}, "Si_O_Si_bridges": 40, "oxygens_on_one_Si": 16, "O_O_bonds": 0}, "structure_from_the_learned_potentials": {"cell_angstrom": [10.5, 10.5, 29.0], "elements": "O Si Si Si O O O Si O O O Si Si O Si O Si Si Si O Si O O Si O O O Si Si O O O O O Si O O Si O O Si O O O O Si O O Si O O O O Si O Si O O O Si Si O O Si O O O O O O O O Hf O O Hf O O O O Hf O O Hf Hf O Hf O O O Hf O Hf O O O O O Hf O Hf O O O Hf O O Hf O O Hf Hf O O Hf O O O O Hf Hf O O O O Hf O Hf O O Hf O O O Hf O O O Hf O Hf O O Hf O O O Yb Mg O O Mg Yb Yb Yb Yb O O Yb O O O O", "tags": "1110001111100100011011100101100111000101100000110010101100000111001000012121221112122112221111122121211122121111212222112211112222121122222211211111111111111111111", "positions_angstrom": [[4.313, 3.026, 12.484], [10.234, 6.83, 12.817], [6.398, 7.374, 9.263], [1.159, 3.825, 6.059], [6.919, 7.622, 6.075], [6.469, 1.469, 6.296], [10.187, 4.201, 10.063], [9.012, 3.596, 11.041], [9.554, 2.498, 12.243], [4.389, 10.46, 11.275], [3.264, 8.169, 11.082], [8.874, 3.632, 6.384], [10.361, 4.846, 8.56], [7.177, 6.234, 15.832], [3.841, 4.795, 5.863], [1.033, 4.197, 7.646], [7.846, 0.888, 6.973], [8.33, 1.134, 9.983], [4.139, 9.333, 10.196], [4.77, 3.497, 5.464], [7.458, 6.099, 11.886], [9.955, 0.9, 10.054], [2.787, 7.602, 13.56], [8.081, 8.376, 6.958], [1.217, 0.791, 8.296], [10.444, 7.974, 13.95], [1.856, 8.238, 7.476], [8.24, 7.286, 16.374], [0.606, 10.395, 9.452], [8.982, 2.022, 6.678], [10.392, 9.069, 8.928], [10.474, 5.412, 13.575], [5.486, 8.488, 9.934], [8.786, 7.044, 12.13], [2.26, 1.358, 7.193], [3.602, 4.779, 7.462], [3.718, 9.927, 8.686], [8.84, 0.964, 12.721], [2.317, 4.683, 5.27], [6.305, 6.142, 12.926], [3.332, 3.97, 11.553], [7.567, 8.204, 8.518], [1.594, 2.268, 6.044], [10.159, 4.002, 5.433], [4.715, 6.122, 5.541], [6.066, 3.047, 6.347], [0.972, 6.949, 11.722], [4.587, 2.738, 17.105], [0.318, 7.854, 7.952], [0.245, 6.421, 8.726], [1.662, 10.258, 10.621], [8.157, 9.908, 6.417], [3.282, 5.566, 11.874], [4.162, 3.597, 8.404], [8.075, 2.719, 10.06], [3.82, 2.046, 13.719], [7.372, 3.883, 5.822], [3.384, 2.216, 8.005], [7.768, 0.681, 8.559], [3.17, 9.232, 7.31], [5.41, 7.195, 6.551], [3.847, 3.836, 9.987], [6.98, 6.346, 10.331], [2.566, 7.024, 12.037], [5.585, 6.609, 8.066], [2.811, 0.039, 6.416], [1.847, 3.389, 11.987], [9.612, 7.793, 6.831], [8.996, 4.578, 7.707], [4.389, 8.449, 6.619], [5.712, 3.369, 7.919], [7.896, 0.535, 11.444], [4.331, 0.175, 23.301], [1.94, 5.366, 20.141], [5.803, 0.176, 21.916], [3.06, 0.431, 19.642], [3.038, 8.933, 23.673], [8.323, 7.175, 21.722], [8.301, 8.741, 15.671], [4.861, 7.441, 18.9], [3.422, 4.205, 16.438], [8.326, 3.676, 21.723], [7.223, 8.966, 20.058], [4.331, 3.676, 23.304], [6.915, 5.429, 22.208], [1.82, 0.447, 18.052], [0.405, 5.358, 17.661], [5.798, 7.177, 21.914], [0.232, 1.925, 23.724], [0.231, 8.927, 23.726], [5.82, 1.916, 18.439], [7.218, 5.518, 20.02], [8.45, 3.716, 19.446], [7.178, 1.915, 20.072], [2.239, 8.965, 19.852], [3.078, 0.177, 21.715], [5.479, 8.925, 23.729], [4.64, 5.634, 15.974], [9.583, 3.676, 23.304], [7.554, 7.448, 17.944], [1.664, 5.43, 22.202], [1.811, 1.98, 20.131], [1.803, 3.558, 17.887], [9.777, 8.83, 19.408], [1.668, 1.928, 22.201], [0.547, 7.179, 21.911], [5.574, 8.735, 13.78], [6.918, 1.926, 22.209], [4.35, 2.179, 19.802], [9.603, 1.914, 19.366], [5.962, 9.012, 18.275], [8.558, 7.162, 19.714], [5.803, 3.677, 21.917], [1.11, 8.905, 16.106], [1.667, 8.928, 22.199], [0.552, 0.178, 21.91], [0.229, 5.427, 23.726], [5.476, 5.427, 23.73], [7.147, 0.321, 17.974], [2.948, 3.64, 19.626], [9.581, 7.177, 23.304], [8.329, 0.17, 21.723], [3.947, 5.068, 18.547], [9.72, 6.687, 16.729], [1.566, 5.225, 15.866], [8.58, 0.178, 19.414], [3.076, 3.678, 21.72], [9.586, 0.174, 23.303], [8.289, 5.429, 23.677], [8.292, 1.928, 23.678], [0.844, 9.15, 18.026], [3.036, 5.432, 23.673], [4.678, 0.004, 18.606], [8.144, 0.7, 14.135], [6.916, 8.926, 22.207], [3.071, 7.186, 21.718], [0.55, 3.679, 21.911], [3.039, 1.929, 23.672], [4.328, 7.178, 23.302], [5.479, 1.926, 23.73], [3.039, 6.977, 19.515], [9.68, 3.74, 17.662], [8.289, 8.926, 23.68], [0.304, 1.952, 17.539], [4.899, 0.986, 14.288], [2.597, 1.0, 13.328], [5.631, 8.773, 16.437], [6.446, 10.085, 14.982], [1.411, 7.212, 15.048], [9.846, 0.072, 17.53], [8.137, 4.611, 11.848], [5.684, 6.845, 14.568], [10.021, 9.832, 14.963], [3.851, 9.592, 13.086], [0.94, 3.719, 14.226], [1.172, 1.338, 11.834], [6.917, 3.674, 18.149], [0.306, 2.11, 15.589], [5.979, 5.671, 17.712], [10.256, 0.188, 12.932], [9.737, 5.568, 19.4], [3.08, 3.152, 14.73], [1.599, 7.097, 18.127]]}, "structure_after_r2SCAN": {"cell_angstrom": [10.5, 10.5, 29.0], "elements": "O Si Si Si O O O Si O O O Si Si O Si O Si Si Si O Si O O Si O O O Si Si O O O O O Si O O Si O O Si O O O O Si O O Si O O O O Si O Si O O O Si Si O O Si O O O O O O O O Hf O O Hf O O O O Hf O O Hf Hf O Hf O O O Hf O Hf O O O O O Hf O Hf O O O Hf O O Hf O O Hf Hf O O Hf O O O O Hf Hf O O O O Hf O Hf O O Hf O O O Hf O O O Hf O Hf O O Hf O O O Yb Mg O O Mg Yb Yb Yb Yb O O Yb O O O O", "tags": "1110001111100100011011100101100111000101100000110010101100000111001000012121221112122112221111122121211122121111212222112211112222121122222211211111111111111111111", "positions_angstrom": [[4.37, 3.308, 12.429], [10.229, 7.155, 12.792], [6.392, 7.395, 9.25], [1.159, 3.825, 6.059], [6.919, 7.622, 6.075], [6.469, 1.469, 6.296], [10.219, 4.238, 10.06], [8.978, 3.738, 10.992], [9.583, 2.691, 12.16], [4.454, 10.618, 11.19], [3.278, 8.355, 11.025], [8.874, 3.632, 6.384], [10.361, 4.846, 8.56], [7.346, 6.715, 15.746], [3.841, 4.795, 5.863], [1.033, 4.197, 7.646], [7.846, 0.888, 6.973], [8.319, 1.24, 9.951], [4.216, 9.431, 10.168], [4.77, 3.497, 5.464], [7.494, 6.264, 11.859], [9.937, 0.983, 10.0], [2.809, 7.889, 13.494], [8.081, 8.376, 6.958], [1.217, 0.791, 8.296], [10.458, 8.338, 13.891], [1.856, 8.238, 7.476], [8.412, 7.771, 16.276], [0.58, 10.42, 9.464], [8.982, 2.022, 6.678], [10.392, 9.069, 8.928], [10.454, 5.753, 13.574], [5.531, 8.538, 9.943], [8.778, 7.277, 12.084], [2.26, 1.358, 7.193], [3.602, 4.779, 7.462], [3.718, 9.927, 8.686], [8.887, 1.219, 12.665], [2.317, 4.683, 5.27], [6.328, 6.332, 12.883], [3.355, 4.212, 11.507], [7.567, 8.204, 8.518], [1.594, 2.268, 6.044], [10.159, 4.002, 5.433], [4.715, 6.122, 5.541], [6.066, 3.047, 6.347], [0.968, 7.22, 11.694], [4.774, 3.326, 17.04], [0.318, 7.854, 7.952], [0.245, 6.421, 8.726], [1.61, 10.373, 10.669], [8.157, 9.908, 6.417], [3.279, 5.808, 11.814], [4.162, 3.597, 8.404], [8.051, 2.833, 10.019], [3.855, 2.363, 13.673], [7.372, 3.883, 5.822], [3.384, 2.216, 8.005], [7.768, 0.681, 8.559], [3.17, 9.232, 7.31], [5.41, 7.195, 6.551], [3.823, 3.947, 9.958], [6.999, 6.378, 10.306], [2.564, 7.268, 11.993], [5.585, 6.609, 8.066], [2.811, 0.039, 6.416], [1.875, 3.654, 11.987], [9.612, 7.793, 6.831], [8.996, 4.578, 7.707], [4.389, 8.449, 6.619], [5.712, 3.369, 7.919], [7.912, 0.702, 11.45], [4.607, 0.8, 23.13], [2.172, 5.959, 19.986], [6.079, 0.801, 21.745], [3.29, 1.038, 19.48], [3.314, 9.557, 23.502], [8.599, 7.799, 21.551], [8.409, 9.225, 15.584], [5.09, 8.034, 18.833], [3.584, 4.704, 16.273], [8.603, 4.3, 21.552], [7.485, 9.569, 19.914], [4.607, 4.3, 23.133], [7.191, 6.053, 22.036], [2.051, 1.027, 17.898], [0.64, 5.916, 17.566], [6.074, 7.801, 21.743], [0.508, 2.55, 23.553], [0.507, 9.551, 23.555], [6.055, 2.494, 18.312], [7.46, 6.113, 19.89], [8.672, 4.314, 19.296], [7.413, 2.527, 19.922], [2.472, 9.573, 19.698], [3.354, 0.801, 21.544], [5.755, 9.549, 23.558], [4.804, 6.123, 15.859], [9.859, 4.3, 23.133], [7.733, 7.989, 17.831], [1.941, 6.055, 22.031], [2.058, 2.596, 19.971], [2.026, 4.12, 17.761], [10.019, 9.384, 19.258], [1.944, 2.552, 22.03], [0.823, 7.804, 21.74], [5.59, 9.05, 13.717], [7.194, 2.55, 22.038], [4.59, 2.778, 19.665], [9.819, 2.49, 19.235], [6.179, 9.587, 18.181], [8.8, 7.744, 19.554], [6.079, 4.301, 21.746], [1.273, 9.421, 15.98], [1.943, 9.553, 22.028], [0.828, 0.802, 21.739], [0.506, 6.052, 23.556], [5.752, 6.052, 23.559], [7.37, 0.893, 17.847], [3.208, 4.238, 19.467], [9.857, 7.801, 23.132], [8.605, 0.794, 21.552], [4.132, 5.696, 18.403], [9.911, 7.214, 16.637], [1.731, 5.725, 15.754], [8.818, 0.747, 19.249], [3.352, 4.303, 21.549], [9.862, 0.798, 23.132], [8.565, 6.053, 23.506], [8.568, 2.553, 23.507], [1.082, 9.726, 17.896], [3.312, 6.057, 23.502], [4.93, 0.594, 18.523], [8.235, 1.085, 14.109], [7.192, 9.551, 22.036], [3.347, 7.81, 21.546], [0.826, 4.303, 21.74], [3.315, 2.554, 23.501], [4.604, 7.802, 23.131], [5.756, 2.55, 23.558], [3.257, 7.567, 19.356], [9.918, 4.316, 17.574], [8.565, 9.55, 23.509], [0.523, 2.512, 17.457], [4.94, 1.317, 14.24], [2.639, 1.317, 13.254], [5.737, 9.291, 16.39], [6.512, 10.453, 14.834], [1.48, 7.665, 14.985], [10.072, 0.629, 17.438], [8.19, 4.782, 11.843], [5.82, 7.197, 14.457], [10.124, 10.261, 14.896], [3.847, 9.868, 13.017], [1.045, 4.136, 14.138], [1.198, 1.593, 11.722], [7.125, 4.267, 18.032], [0.444, 2.613, 15.525], [6.142, 6.228, 17.598], [10.314, 0.462, 12.87], [9.966, 6.153, 19.284], [3.185, 3.522, 14.677], [1.807, 7.684, 17.985]]}, "run_times": ["melt and quench of 2 cells with the learned potential PET-MAD, 64 runs (163 atoms): 2,110 to 5,695 s each on 4 vCPUs (AMD EPYC, Intel Xeon).", "r²SCAN relaxation in VASP, 128 runs (163 atoms): 940 to 15,876 s each on 16 vCPUs (AMD EPYC, Intel Xeon).", "HSE06 single point in VASP, 4 runs (163 atoms): 1,570 to 2,206 s each on 16 vCPUs (AMD EPYC)."]}